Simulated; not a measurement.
{"formula": "KIO3", "space_group": "R3m", "property": "orbital make-up of the electronic states", "method": {"name": "r²SCAN, with Löwdin's projections of the states", "program": "our DFT code", "known_error": "In our tests on 61 crystals, our DFT code and VASP agreed within 0.05 eV on a centre and 1 point on a share nine times in ten, but another choice of orbitals often changes a share by 10 to 60% of itself, and typically moves a centre by 0.1 eV, or by 0.3 for an early metal's d and 0.7 for a metal's p."}, "notes": ["Our DFT code projects the states on free atoms' orbitals, made orthogonal by Löwdin's method, and our own script averages over energy, so counts and shares are approximate.", "A shell's centre is the mean energy of the middle 80% of its filled states, over all its element's atoms, and its marks are the means around their 10% and 90% points. Its count includes its share of the bonds, so a formally empty shell has one too.", "What a shell has below the lowest energy that is counted, as in the 2s bands of N, O and F, is left out, so its count can be short.", "Energies are from the valence-band top, and states are counted down to −12 eV, or −17 for K 3p. A shell may have gaps between its marks, so its centre is a mean and needn't be a level. Weight in a distant band can pull a mark far out, and the centre too.", "The shares of the highest filled and the lowest empty state are means over any states that are degenerate with them. Those within 0.3 eV can differ, since a flatter band nearby can outweigh that state.", "The rest of the states lies in shells that aren't named, such as most elements' outer s, or in no orbital, as between the atoms. Most metals' empty p shells aren't projected on, so their neighbours' counts and shares take in part of that weight.", "These states are calculated without spin–orbit coupling, which would split I 5p.", "The remaining notes are on the crystal's structure and ground state.", "The gap in r²SCAN is typically 20 to 30% too narrow, by our tests.", "With spin–orbit coupling a gap in r²SCAN is usually too narrow, so it needn't be nearer the real one than the gap without."], "values": {"filled_shells": {"K 3p": {"electrons_per_atom": 6.0, "centre_eV": -12.16, "lower_mark_eV": -12.2, "upper_mark_eV": -12.1}, "I 5p": {"electrons_per_atom": 2.2, "centre_eV": -5.27, "lower_mark_eV": -7.4, "upper_mark_eV": -2.4}, "O 2p": {"electrons_per_atom": 5.0, "centre_eV": -2.5, "lower_mark_eV": -5.8, "upper_mark_eV": -1.1}}, "shares_within_0.3_eV_of_the_valence_band_top_percent": {"O 2p": 63, "I 5p": 20, "the rest": 16}, "shares_within_0.3_eV_of_the_conduction_band_bottom_percent": {"I 5p": 59, "O 2p": 26, "the rest": 15}, "shares_of_the_highest_filled_state_percent": {"O 2p": 57, "I 5p": 26, "the rest": 17}, "shares_of_the_lowest_empty_state_percent": {"I 5p": 60, "O 2p": 25, "the rest": 15}}, "structure": {"cell": {"a": 6.24, "c": 7.95}, "sites": [["K", "3a", 0, 0, 0], ["I", "3a", 0, 0, 0.5043], ["O", "9b", 0.1484, 0.8516, 0.3963]], "relaxed_in": "r²SCAN", "starting_structure": "a calculated one from the Materials Project"}, "ground_state": {"method": "r²SCAN", "program": "our DFT code", "energy_above_hull_meV_per_atom": 8, "magnetic_order": "none"}, "notes_on_the_results": {"notes": ["The highest energy at which K 3p holds most of the states is −12.01 eV, with no empty range between that and the next filled states.", "The remaining notes are on the crystal's structure and ground state.", "The crystal lies 8 meV per atom above another structure of this formula, one from the Materials Project in space group P1."]}, "run_times": {"this_property": ["Our DFT code, r²SCAN single point with density of states (5 atoms, 6×6×6 k-mesh, 13×13×13 k-mesh for the density of states): 24 s on 4 vCPUs (AMD EPYC)."]}}